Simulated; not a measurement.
{"formula": "TiGe2O6", "space_group": "C2/c", "property": "lattice thermal conductivity", "of": {"temperature_K": 600}, "method": {"name": "the phonons' Boltzmann equation with three-phonon, four-phonon and isotope scattering, and wave-like tunnelling between branches, on forces from r²SCAN", "program": "The DFT code, phono3py 4.13 and FourPhonon 1.3, with our own scripts for the force constants", "known_error": "In our test of r²SCAN near 300 K on 7 crystals with such strongly damped phonons, it was typically a factor of 1.4 from the measured value, and mostly too low."}, "notes": ["The crystal is taken as perfectly ordered, and any mixing of its elements on one kind of site, as in a solid solution, would usually lower the conductivity, and greatly if their masses differ widely.", "The conductivity is a mean over directions, for the perfect lattice as it is at 0 K, whether or not that survives to this temperature.", "The force constants were fitted to the forces in 78 randomly displaced supercells, with Born charges found by perturbation theory with r²SCAN.", "The strongest bonds set the cubic forces' share, which says little of a loosely held atom.", "The carriers' medians are weighted by the heat that each mode carries, and that of the free path needn't be the product of the other two. These medians follow whichever modes still carry the heat, so more scattering can raise them.", "Branches are counted from the lowest at each wavevector.", "The phonons' mesh has 350 wavevectors, and a listed mode's share of the heat is that of all its equivalent wavevectors together. The modes nearest Γ also stand for the longer waves that the mesh misses, so their shares, and those of the lowest frequencies, depend on the mesh. The four-phonon rates are sampled at random, so the lifetime and share of a mode that is scattered mostly that way can be far off.", "Tunnelling between branches is in the conductivity, and is left out of the shares of the heat and of the medians.", "The grains' walls are taken to scatter every phonon. The values by axis within one grain have the bulk crystal's tunnelling.", "An element's sites are numbered in the order in which the structure lists them.", "Wavevectors q are in the reciprocal axes of the conventional cell.", "The remaining notes are on the crystal's structure and ground state.", "In a wide-gap oxide of Ti, V, Nb, Ta, Mo or W, the gap in r²SCAN is typically 0 to 15% below the measured edge of absorption, by our tests."], "caution": "Some of these results are doubtful; see the notes after them.", "structure": {"cell": {"a": 9.969, "b": 8.89, "c": 5.554, "beta": 109.84}, "sites": [["Ti", "4e", 0, 0.1019, 0.25], ["Ge", "8f", 0.2049, 0.4139, 0.2572], ["O", "8f", 0.1075, 0.0681, 0.6251], ["O", "8f", 0.1346, 0.5232, 0.4444], ["O", "8f", 0.1418, 0.23, 0.2448]], "relaxed_in": "r²SCAN", "starting_structure": "a calculated one from the Materials Project"}, "values": {"conductivity_W_per_m_K": 1.9, "conductivity_by_axis_W_per_m_K": {"a": 1.6, "b": 1.6, "c": 2.4}, "principal_conductivities_W_per_m_K": [1.5, 1.6, 2.4], "isotopically_pure_conductivity_W_per_m_K": 1.9, "conductivity_in_100_nm_grains_W_per_m_K": 1.8, "conductivity_by_axis_within_one_100_nm_grain_W_per_m_K": {"a": 1.5, "b": 1.6, "c": 2.3}, "frequency_below_which_heat_is_carried_in_100_nm_grains_cm-1": {"50%": 105, "90%": 491}, "percent_of_heat_by_the_lowest_three_branches_in_100_nm_grains": 43, "lattice_thermal_diffusivity_mm2_per_s": 0.64, "isochoric_heat_capacity_MJ_per_m3_K": 2.89, "heat_carriers": {"median_free_path_nm": 2.0, "median_speed_km_per_s": 2.7, "median_lifetime_ps": 0.85, "percent_of_heat_capacity_that_carries_half_the_heat": 3.2}, "frequency_below_which_heat_is_carried_cm-1": {"50%": 92, "90%": 467}, "percent_of_heat_by_frequency_cm-1": {"0 to 100": 53, "100 to 200": 23, "200 to 300": 9, "300 to 400": 4, "400 to 500": 3, "500 to 600": 2, "600 to 700": 1, "700 to 800": 2, "over 800": 4}, "percent_of_heat_by_branch": {"1": 14, "2": 26, "3": 7, "4": 5, "5": 5, "6": 4, "7 to 54": 39}, "modes_that_carry_the_most_heat": [{"branch": 2, "at": "q = (0, 0, 1/7)", "equivalent_wavevectors": 2, "frequency_cm-1": 32, "speed_km_per_s": 3.4, "lifetime_ps": 13, "percent_of_heat": 2.8}, {"branch": 2, "at": "q = (1/5, 0, 0)", "equivalent_wavevectors": 2, "frequency_cm-1": 25, "speed_km_per_s": 3.3, "lifetime_ps": 16, "percent_of_heat": 2.5}, {"branch": 2, "at": "q = (0, 1/5, 0)", "equivalent_wavevectors": 2, "frequency_cm-1": 28, "speed_km_per_s": 3.4, "lifetime_ps": 13, "percent_of_heat": 2.4}, {"branch": 2, "at": "q = (0, 1/5, 1/7)", "equivalent_wavevectors": 4, "frequency_cm-1": 43, "speed_km_per_s": 3.6, "lifetime_ps": 6.2, "percent_of_heat": 2.3}, {"branch": 3, "at": "q = (0, 1/5, 0)", "equivalent_wavevectors": 2, "frequency_cm-1": 44, "speed_km_per_s": 5.4, "lifetime_ps": 4.1, "percent_of_heat": 1.9}, {"branch": 1, "at": "q = (1/5, 0, 0)", "equivalent_wavevectors": 2, "frequency_cm-1": 24, "speed_km_per_s": 3.3, "lifetime_ps": 12, "percent_of_heat": 1.8}, {"branch": 2, "at": "q = (1/5, 1/5, 0)", "equivalent_wavevectors": 4, "frequency_cm-1": 35, "speed_km_per_s": 3.2, "lifetime_ps": 6.7, "percent_of_heat": 1.8}, {"branch": 2, "at": "q = (1/5, 0, −1/7)", "equivalent_wavevectors": 2, "frequency_cm-1": 33, "speed_km_per_s": 3.6, "lifetime_ps": 7.8, "percent_of_heat": 1.8}], "heat_capacity_weighted_anharmonic_linewidth_percent_of_frequency": 6.8, "that_linewidth_without_four_phonon_scattering_percent": 3.9, "cubic_forces_at_classical_thermal_displacements_percent_of_harmonic": 21, "four_phonon_percent_of_heat_carrying_phonons_scattering": 40, "tunnelling_percent_of_conductivity": 39}, "ground_state": {"method": "r²SCAN", "program": "dft", "energy_above_hull_meV_per_atom": 51, "magnetic_order": "none"}, "notes_on_the_results": {"notes": ["The direction of the lowest principal value lies 3° from the normal to b and c.", "The conductivity would be 64% higher without four-phonon scattering, and 1% lower in the relaxation-time approximation.", "Our own correction for the longest sound waves, which phono3py's mesh samples poorly, gives 6% of the conductivity.", "Tunnelling isn't calculated again for the mean values without four-phonon scattering, with one isotope of each element and in grains, but is held at 0.72 W/(m K).", "By the fitted force constants, the lowest optical mode at Γ is 63 cm⁻¹, moving the atoms mostly along b, with 59% of its kinetic energy on Ge and 38% on O (24% on O3 and 13% on O2); and the lowest mode of the waves that double the cell, at the zone-boundary point q = (1, 0, 0), is 19 cm⁻¹, with 53% of its kinetic energy on O (29% on O3 and 20% on O2) and 47% on Ge. Under 40 cm⁻¹ the fit can be off by tens of cm⁻¹, and can hide a weak instability.", "At 600 K its phonons are strongly damped. Heat then also shifts their frequencies, which is left out, and can change the value by a third or more.", "A separate calculation of its harmonic spectrum, by frozen waves, found no imaginary mode at its own wavevectors.", "The remaining notes are on the crystal's structure and ground state.", "The crystal's relaxation moved far from the starting structure."]}, "run_times": {"this_property": ["Drawing of randomly displaced supercells: 2 s on 4 vCPUs (AMD EPYC).", "r²SCAN single point, 74 runs: from 6 s (54 atoms, 2×2×2 k-mesh) to 46 s (90 atoms, 2×2×2 k-mesh) on 16 vCPUs (AMD EPYC), summing to 19 min.", "r²SCAN single point, 8 runs: from 21 s (54 atoms, 6 k-points) to 32 s (90 atoms, 2 k-points) on 4 vCPUs (AMD EPYC), summing to 3.7 min.", "r²SCAN DFPT permittivity and Born charges with their ground state (18 atoms, 36 k-points, further k-points of its own for the field's response): 47 s on 4 vCPUs (Intel Xeon 6975P-C).", "phono3py and FourPhonon, phonon Boltzmann transport with three-phonon scattering and randomly sampled four-phonon processes, after a fit of force constants to given forces (18 atoms, 350 three-phonon q-points): 4.1 min on 16 vCPUs (Intel Xeon).", "Together these used 6.4 vCPU-hours."]}}